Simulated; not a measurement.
{"material": "amorphous Si₀.₈Ta₀.₂O₁.₈N₀.₂ on GaN", "family": "amorphous insulators on GaN and silicon carbide", "design": {"channel": "GaN", "host": "Si", "guest": "Ta", "share": 0.2, "nitrogen": 0.1}, "what": "band alignment of amorphous Si₀.₈Ta₀.₂O₁.₈N₀.₂ on GaN(0001)", "method": "The line-up is the mean of 10 stacks in r²SCAN, and the insulator's edges are the median of 6 vibrating cells in dielectric-dependent PBE0. All were quenched with the learned potential PET-MAD. The channel's edges are HSE06's, with spin–orbit coupling. The code is our DFT code, but for the channel's lattice and spin–orbit shift and the permittivity, which are VASP's. The interfaces are abrupt, with no interlayer. A stack has a gap if r²SCAN gives it over 0.3 eV at its one k-point. The others are averaged in, and the barriers are unsound if they are the majority. The optical permittivity is from r²SCAN in VASP.", "check_against_measurements": {"summary": "Barriers for holes were compared with 18 photoemission values from three groups, mostly of simple oxides on GaN. A change of insulator within one group's values was 0.63 eV off, against 1.03 eV for predicting no change, but among the metal oxides alone it was hardly better than predicting no change. Barriers for electrons failed the same check (1.6 eV off, no better than no change), and oxynitrides, the interface's own dipole and the other properties are unchecked.", "properties": {"barrier for holes": {"bar": "missed, with an error in a change of 0.63 eV, where 0.5 was allowed and predicting no change gives 1.03", "least_change_taken_as_resolved": "0.65 eV"}}, "failed": {"barrier for electrons": "an error in a change of 1.63 eV, against a bar of 0.50 and 1.60 for predicting no change"}}, "known_limit": "Against 12 measured cases on GaN and SiC, ten of this method's conduction edges were within about 0.8 eV, as often high as low. MgO's was about 3 eV too low, and that of an oxide of Al and Ti 1.5 eV too high. So a change in the barrier for electrons between insulators was no better than predicting none.", "caveats": ["By our own rule, a cell is partly crystallised if its cations' strongest Bragg peak is over half a perfect crystal's. Glassy ones have 0.15 to 0.4 of it, and some lie between.", "The hybrid's gaps of these glasses can miss those of real films by about 2 eV either way. Silica's is 9.9 eV against a measured 8.9 (Afanas'ev and Stesmans, 2000), and MgO's barriers on GaN are 2.3 eV for holes and 0.1 for electrons, against a measured 1.2 and 2.8 (Supardan and colleagues, 2019)."], "against_photoemission": "This very pair wasn't compared. In the check's SiO₂ on GaN, the barrier for holes is within 0.1 eV of the median of 2 series of measurements (whose values span 1.2 eV). Nitrogen moves the valence edge, and this design may miss by another amount.", "percent_of_stacks_with_a_gap": 80.0, "channel_gap_ev": 3.154, "values": {"electron_barrier_ev": 2.796, "hole_barrier_ev": 1.464, "insulator_gap_ev": 7.415, "density_g_cm3": 3.296, "optical_permittivity": 2.526}, "standard_errors_of_sampling": {"electron_barrier_ev": 0.238, "hole_barrier_ev": 0.174, "insulator_gap_ev": 0.148, "density_g_cm3": 0.042, "optical_permittivity": 0.025}, "partly_crystallised_but_counted_with_the_rest": {"stacks": "0 of 10", "cells_of_the_glass": "0 of 6"}, "definitions": "The barrier for holes is the channel's valence edge less the insulator's, and that for electrons is the insulator's conduction edge less the channel's. By our own rule, the glass's valence edge passes over one filled level for every 20 anions, which in oxides usually puts it 0.2 to 0.7 eV under the highest, and with nitrogen can put it further. Its conduction edge passes over up to as many empty levels that are spread over fewer than ten atoms.", "run_times": ["r²SCAN and HSE06 on the channel's crystal in our DFT code (4 atoms): 11 s on 16 vCPUs (Intel Xeon).", "melt, quench and vibrations of the glass with PET-MAD, 6 runs (120 atoms): 2,368 to 2,620 s each on 4 vCPUs (AMD EPYC).", "r²SCAN relaxation of the glass in our DFT code, 6 runs (120 atoms): 159 to 442 s each on 16 vCPUs (AMD EPYC, Intel Xeon).", "levels of the glass in our DFT code, once with HSE06 and twice with dielectric-dependent PBE0, 6 runs (120 atoms): 275 to 693 s each on 16 vCPUs (AMD EPYC, Intel Xeon).", "melt and quench of the insulator on the channel with PET-MAD, 10 runs (296 atoms): 1,007 to 1,860 s each on 16 vCPUs (AMD EPYC, Intel Xeon).", "r²SCAN relaxation of the stack in our DFT code, 10 runs (386 atoms): 314 to 884 s each on 16 vCPUs (AMD EPYC, Intel Xeon)."]}